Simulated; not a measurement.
{"formula": "BaMn3Fe3O11", "space_group": "Cmcm", "property": "electric field gradients and quadrupole couplings", "method": {"name": "r²SCAN+U (U = 1.7 eV on Mn and 2.5 eV on Fe)", "program": "dft", "known_error": "In our tests on 74 crystals, none a known magnet or with a U, 83 quadrupole couplings lay typically 10% from the measured ones, but small ones can be far off, and in four salts with nearly degenerate d orbitals Fe's Mössbauer splittings were mostly 1.6 to 3 times too large."}, "notes": ["The gradients are for atoms at rest. Vzz is the tensor's principal value of largest size. A coupling is the size of eQVzz/h, for the isotope's tabulated quadrupole moment Q (Stone, IAEA, INDC(NDS)-0833, 2021). A site's number counts its element's sites in the structure's order.", "The gradients are those of the magnetic state, whose order, uneven filling of the orbitals or slight distortion can give a site a gradient or an asymmetry that the structure's symmetry forbids. Where it makes a site's atoms differ, the largest is given. An NQR line leaves out the hyperfine field of that order, which would split it.", "The remaining notes are on the crystal's structure and ground state.", "In our tests on oxides, the gap in r²SCAN with a U missed measured ones by 0.5 eV on average, and was about as often too wide as too narrow.", "r²SCAN+U can choose the wrong magnetic order, or give one to a crystal that really has none."], "caution": "Some of these results are doubtful; see the notes after them.", "structure": {"cell": {"a": 5.744, "b": 10.237, "c": 13.212}, "sites": [["Ba", "4c", 0, 0.1639, 0.25], ["Mn", "4a", 0, 0, 0], ["Mn", "8d", 0.25, 0.25, 0], ["Fe", "4c", 0, 0.8278, 0.25], ["Fe", "8f", 0, 0.4986, 0.6442], ["O", "4c", 0, 0.646, 0.25], ["O", "8f", 0, 0.1847, 0.5833], ["O", "8f", 0, 0.3209, 0.0779], ["O", "8g", 0.2297, 0.4254, 0.25], ["O", "16h", 0.237, 0.0911, 0.0741]], "relaxed_in": "r²SCAN+U (U = 1.7 eV on Mn and 2.5 eV on Fe)", "starting_structure": "a calculated one from the Materials Project"}, "values": {"sites": {"Ba": {"Vzz_1e21_V_per_m2": -9.21, "asymmetry": 0.09, "isotope": "137Ba", "quadrupole_coupling_size_MHz": 52.6, "highest_NQR_line_MHz": 26.3}, "Mn1": {"Vzz_1e21_V_per_m2": -2.06, "asymmetry": 0.82, "Vzz_axis": "at 70° to its shortest bond (to O)", "isotope": "55Mn", "quadrupole_coupling_size_MHz": 16.5, "highest_NQR_line_MHz": 4.48}, "Mn2": {"Vzz_1e21_V_per_m2": 2.44, "asymmetry": 0.64, "Vzz_axis": "at 90° to its shortest bond (to O)", "isotope": "55Mn", "quadrupole_coupling_size_MHz": 19.5, "highest_NQR_line_MHz": 5.47}, "Fe1": {"Vzz_1e21_V_per_m2": 12.4, "asymmetry": 0.2}, "Fe2": {"Vzz_1e21_V_per_m2": 0.84, "asymmetry": 0.89}, "O1": {"Vzz_1e21_V_per_m2": 4.57, "asymmetry": 0.81, "isotope": "17O", "quadrupole_coupling_size_MHz": 2.83, "highest_NQR_line_MHz": 0.772}, "O2": {"Vzz_1e21_V_per_m2": -6.83, "asymmetry": 0.05, "isotope": "17O", "quadrupole_coupling_size_MHz": 4.23, "highest_NQR_line_MHz": 1.27}, "O3": {"Vzz_1e21_V_per_m2": -8.48, "asymmetry": 0.06, "isotope": "17O", "quadrupole_coupling_size_MHz": 5.25, "highest_NQR_line_MHz": 1.57}, "O4": {"Vzz_1e21_V_per_m2": -4.4, "asymmetry": 0.94, "isotope": "17O", "quadrupole_coupling_size_MHz": 2.72, "highest_NQR_line_MHz": 0.728}, "O5": {"Vzz_1e21_V_per_m2": -7.44, "asymmetry": 0.46, "isotope": "17O", "quadrupole_coupling_size_MHz": 4.61, "highest_NQR_line_MHz": 1.33}}}, "ground_state": {"method": "r²SCAN+U", "program": "dft", "energy_above_hull_meV_per_atom": 0, "magnetic_order": "ferrimagnetic"}, "notes_on_the_results": {"notes": ["By Löwdin's projections, Mn1's d orbitals hold 5.05 electrons, and dxy + dx²−y² − (dxz + dyz)/2 − dz² is −0.28, with z along the axis of Vzz; Mn2's d orbitals hold 4.97 electrons, and dxy + dx²−y² − (dxz + dyz)/2 − dz² is +0.03, with z along the axis of Vzz. These counts move charge from anions to cations, so they compare only between sites with like neighbours, and to about 0.03 electron. A positive imbalance makes Vzz more positive, but uneven p orbitals, which aren't counted, often outweigh it.", "Where the asymmetry is near 1, Vzz's sign and axis say little.", "The remaining notes are on the crystal's structure and ground state.", "The crystal's relaxation began in space group Cmc2_1 with 36 atoms in the primitive cell, and ended within 0.03 Å of the higher symmetry of space group Cmcm.", "The electrons with a U may settle in several states, and this is the lowest that a search found in this cell."]}, "run_times": {"this_property": ["r²SCAN+U single point with electric field gradients (36 atoms, 147 k-points, spin-polarised): 1.9 min on 16 vCPUs (AMD EPYC).", "r²SCAN+U single point (36 atoms, 147 k-points, spin-polarised): 2.5 min on 16 vCPUs (AMD EPYC).", "Together these used 70 vCPU-minutes."]}}